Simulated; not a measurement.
{"formula": "C15H13ClN2O3", "space_group": "P-1", "property": "band gap", "method": {"name": "HSE06, without phonons or spin–orbit coupling, but for the values that name the coupling", "program": "dft", "known_error": ""}, "notes": ["Coordinates of k are in the reciprocal axes of the conventional cell."], "structure": {"cell": {"a": 8.155, "b": 8.856, "c": 9.172, "alpha": 92.45, "beta": 96.4, "gamma": 94.26}, "sites": [["C", "2i", 0.0065, 0.2553, 0.4853], ["C", "2i", 0.0614, 0.806, 0.1433], ["C", "2i", 0.0785, 0.8246, 0.2982], ["C", "2i", 0.1072, 0.8506, 0.5986], ["C", "2i", 0.1181, 0.3601, 0.4153], ["C", "2i", 0.1269, 0.3657, 0.2653], ["C", "2i", 0.163, 0.8917, 0.0643], ["C", "2i", 0.2002, 0.9356, 0.3731], ["C", "2i", 0.209, 0.9478, 0.5293], ["C", "2i", 0.2381, 0.4709, 0.2135], ["C", "2i", 0.2834, -0.0001, 0.1368], ["C", "2i", 0.3016, 0.0222, 0.2871], ["C", "2i", 0.3164, 0.0686, 0.6218], ["C", "2i", 0.3259, 0.5631, 0.4596], ["C", "2i", 0.3392, 0.571, 0.3115], ["H", "2i", 0.0322, 0.2794, 0.9076], ["H", "2i", 0.0459, 0.2894, 0.1898], ["H", "2i", 0.1148, 0.8579, 0.7167], ["H", "2i", 0.1545, 0.8764, 0.9461], ["H", "2i", 0.2121, 0.457, 0.6182], ["H", "2i", 0.2449, 0.4771, 0.0964], ["H", "2i", 0.3625, 0.0674, 0.0731], ["H", "2i", 0.3697, 0.1445, 0.823], ["H", "2i", 0.394, 0.106, 0.3409], ["H", "2i", 0.3966, 0.6373, 0.5446], ["H", "2i", 0.378, 0.3827, 0.8951], ["H", "2i", 0.4262, 0.6554, 0.2753], ["H", "2i", 0.4876, 0.6861, -0.0033], ["O", "2i", 0.3143, 0.0514, 0.7638], ["O", "2i", 0.3929, 0.1739, 0.5713], ["O", "2i", 0.4171, 0.2865, 0.9295], ["N", "2i", 0.0218, 0.2668, 0.6301], ["N", "2i", 0.2186, 0.4595, 0.5062], ["Cl", "2i", 0.2958, 0.5916, 0.8308]], "relaxed_in": "r²SCAN+rVV10", "starting_structure": "a measured one from the Crystallography Open Database"}, "values": {"band_gap_eV": 2.78, "gap_type": "indirect", "valence_top_at": "zone-boundary point k = (0.5, 0, 0)", "conduction_bottom_at": "zone-boundary point k = (−0.5, 0.5, 0.5)", "least_direct_gap_eV": 2.95, "least_direct_gap_at": "zone-boundary point k = (−0.5, 0.5, 0.5)", "band_gap_with_spin_orbit_eV": 2.78}, "ground_state": {"method": "r²SCAN+rVV10", "program": "dft", "energy_above_hull_meV_per_atom": 195, "band_gap_eV": 2.15, "magnetic_order": "none"}, "notes_on_the_results": {"notes": ["Spin–orbit coupling doesn't change the gap in r²SCAN on this structure, and so is taken not to change HSE06's."]}, "run_times": {"this_property": ["HSE06 single point with band energies (68 atoms, 16 k-points, bands at 4 k-points): 58 s on 32 vCPUs (Intel Xeon).", "r²SCAN single point, 2 runs (68 atoms): 10 s (16 k-points) and 22 s (60 k-points) on 16 vCPUs (AMD EPYC).", "r²SCAN single point with band energies, 3 runs (68 atoms, 16 k-points): from 11 s (bands at 15 k-points) to 36 s (bands at 96 k-points) on 16 vCPUs (AMD EPYC), summing to 68 s.", "r²SCAN+SOC single point with band energies (68 atoms, 16 k-points, with a search for the band edges over many further k-points): 33 s on 16 vCPUs (Intel Xeon).", "Together these used 66 vCPU-minutes.", "Of these, the runs added for a study of the band edges with spin–orbit coupling (methods run: r²SCAN, r²SCAN+SOC) used 35 vCPU-minutes.", "A calculation may also rest on runs that weren't added for it."]}}